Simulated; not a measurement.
{"formula": "Sr3Al2VO9", "space_group": "P-3m1", "property": "magnetic moments under pressure", "method": {"name": "r²SCAN, from cells of slightly less and more volume with the shape and atoms relaxed, at 0 K", "program": "dft", "known_error": "In our tests of r²SCAN on three strongly magnetic metals, the net moment's fall with pressure was within 12% of the measured one in two of them, but three times too small in YFe₂, and in 29 crystals whose d ln m/d ln V was 1 or more, another meta-GGA found no magnetic order in half, and typically differed by a factor of two in the rest."}, "notes": ["The remaining notes are on the crystal's structure and ground state.", "r²SCAN can give a metal moments that are too large, or that the real one lacks, and can choose the wrong order."], "caution": "The crystal's structure or ground state is in some doubt; see the notes after the results.", "structure": {"cell": {"a": 5.363, "c": 6.599}, "sites": [["Sr", "1a", 0, 0, 0], ["Sr", "2d", "1/3", "2/3", 0.3318], ["Al", "2d", "1/3", "2/3", 0.8386], ["V", "1b", 0, 0, 0.5], ["O", "3e", 0.5, 0, 0], ["O", "6i", 0.1654, 0.8346, 0.6641]], "relaxed_in": "r²SCAN", "starting_structure": "a calculated one from the Alexandria database"}, "values": {"log_moment_slope_with_log_volume": -0.05, "hydrostatic_bulk_modulus_GPa": 181}, "ground_state": {"method": "r²SCAN", "program": "dft", "energy_above_hull_meV_per_atom": 87, "magnetic_order": "antiferromagnetic", "kind_of_order_is_decided_in_this_method": false}, "notes_on_the_results": {"notes": ["With 2% less and more volume (steps of 0.02 in ln V), and the shape and atoms relaxed, in the same magnetic order, the pressure changes by +3.77 and −3.46 GPa, which is a bulk modulus of 181 GPa. Each 1% of volume changes a by 0.34% and c by 0.33%.", "The integral of the spin density's size, which is 0.06 μB per atom, changes by 0.00% when squeezed and by −0.22% when stretched, so d ln m/d ln V is −0.05.", "The remaining notes are on the crystal's structure and ground state.", "The magnetic order is undecided, since the lowest states are too close to rank with confidence.", "The ground state's Fermi level lies about 0.3 eV below a gap of about 1.6 eV, with 2 holes between them for every 30 atoms. The crystal's carriers and moments are those of holes in its anions' p bands. A functional without exact exchange spreads such holes too far, and so can a hybrid on the same symmetric structure. A real crystal would probably trap them, on single anions or in bonds between two, and not be a magnetic metal."]}, "run_times": {"this_property": ["r²SCAN relaxation in a fixed cell, 5 runs (30 atoms, 243 k-points, spin-polarised): from 35 s (3 steps) to 80 s (4 steps) on 16 vCPUs (Intel Xeon), summing to 4.9 min."]}}